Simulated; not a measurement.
{"formula": "Rb2PbTh2Te6", "space_group": "C2/m", "property": "phonon spectrum", "method": {"name": "harmonic phonons by finite displacements in r²SCAN+rVV10", "program": "The DFT code for the forces and phonopy 4.13 for the interpolation, with our own scripts for the force constants and sums", "known_error": "In our tests of r²SCAN on insulators without moments, the highest optical frequency at Γ, without any longitudinal shift, was typically 1.3% from the measured one (91 crystals) and the entropy at 298 K 1.2% (62), with nine in ten within about 6 and 4%, but one soft polar mode was 30% too low."}, "notes": ["The force constants are from frozen waves at 6 distinct wavevectors, on a superlattice that is at least 15 Å across.", "The LO–TO splitting is from Born charges and ε∞ found by perturbation theory with r²SCAN.", "The optical frequencies at Γ are without the shift of the longitudinal modes.", "The sums over the modes are given whether or not the crystal survives to each temperature, and leave out anharmonicity and thermal expansion.", "An instability between the calculated wavevectors could be missed, as could a weak one to a uniform strain.", "The Debye temperature is that of a Debye spectrum with the same mean frequency, and can lie far from the usual one, which rests on the sound waves.", "The dispersion's lines are in the reciprocal axes of the conventional cell, and run from Γ up to the wave that doubles the primitive cell. A point with * is interpolated, which is least sure for the lowest branches, and can make a real mode imaginary. At ζ = 0 the longitudinal modes have their shift for that direction.", "Wavevectors q are in the reciprocal axes of the conventional cell. After ≡ comes the shortest equivalent one.", "The vibrations are calculated without spin–orbit coupling, which can shift them with such heavy atoms.", "The remaining notes are on the crystal's structure and ground state.", "The gap in r²SCAN+rVV10 is typically 20 to 30% too narrow, by our tests.", "With spin–orbit coupling a gap in r²SCAN+rVV10 is usually too narrow, so it needn't be nearer the real one than the gap without."], "structure": {"cell": {"a": 7.936, "b": 13.784, "c": 8.891, "beta": 106.56}, "sites": [["Rb", "4g", 0, 0.1609, 0], ["Pb", "2c", 0, 0, 0.5], ["Th", "4h", 0, 0.3333, 0.5], ["Te", "4i", 0.2829, 0, 0.2924], ["Te", "8j", 0.2394, 0.1726, 0.7065]], "relaxed_in": "r²SCAN+rVV10", "starting_structure": "a calculated one from the Alexandria database"}, "values": {"has_imaginary_modes": false, "highest_frequency_cm-1": 158, "optical_frequencies_at_gamma_cm-1": [37, 46, 49, 52, 56, 57, 58, 63, 67, 69, 72, 77, 78, 80, 83, 89, 89, 92, 103, 104, 104, 105, 117, 119, 123, 123, 129, 134, 135, 145], "highest_longitudinal_frequency_at_gamma_cm-1": 158, "frequencies_at_zone_boundary_cm-1": {"q = (0, 0, 1/2)": [19, 20, 30, 38, 45, 49, 50, 52, 54, 65, 66, 66, 70, 70, 74, 75, 78, 83, 86, 88, 98, 101, 102, 105, 108, 116, 119, 123, 129, 130, 135, 136, 153], "q = (1, 0, 0) ≡ (0, 1, 0)": [21, 30, 37, 37, 38, 38, 54, 54, 55, 60, 61, 64, 65, 70, 72, 79, 81, 86, 90, 90, 95, 103, 104, 106, 108, 114, 121, 127, 127, 136, 141, 142, 149], "q = (1/2, 1/2, 0)": [23, 32, 37, 39, 40, 42, 51, 54, 57, 61, 62, 65, 68, 72, 74, 75, 76, 81, 88, 89, 96, 103, 105, 108, 112, 112, 123, 124, 126, 135, 136, 143, 152], "q = (1, 0, 1/2) ≡ (0, 1, 1/2)": [24, 29, 37, 41, 43, 44, 48, 54, 55, 58, 58, 68, 68, 72, 76, 76, 80, 82, 87, 88, 95, 103, 106, 106, 109, 112, 121, 128, 128, 137, 140, 141, 144], "q = (1/2, 1/2, 1/2)": [26, 29, 36, 37, 38, 40, 50, 51, 56, 57, 59, 67, 68, 70, 74, 79, 81, 86, 89, 91, 94, 104, 105, 107, 112, 113, 121, 125, 126, 136, 136, 143, 149]}, "dispersion_cm-1": {"(ζ, 0, 0)": {"ζ = 0": [0, 0, 0, 37, 46, 50, 52, 56, 57, 58, 66, 69, 70, 72, 77, 80, 80, 83, 89, 92, 95, 104, 104, 104, 105, 117, 119, 123, 129, 134, 135, 145, 156], "ζ = 1/2*": [30, 33, 35, 35, 39, 42, 52, 53, 58, 58, 62, 66, 68, 73, 73, 74, 78, 86, 86, 89, 93, 101, 105, 108, 112, 113, 122, 124, 125, 130, 141, 144, 153], "ζ = 1": [21, 30, 37, 37, 38, 38, 54, 54, 55, 60, 61, 64, 65, 70, 72, 79, 81, 86, 90, 90, 95, 103, 104, 106, 108, 114, 121, 127, 127, 136, 141, 142, 149]}, "(0, ζ, 0)": {"ζ = 0": [0, 0, 0, 37, 46, 49, 53, 56, 57, 61, 63, 67, 69, 72, 77, 78, 83, 89, 89, 89, 92, 103, 104, 104, 107, 117, 123, 123, 128, 134, 135, 145, 154], "ζ = 1/2*": [12, 22, 33, 34, 42, 45, 47, 56, 57, 58, 62, 65, 72, 72, 74, 79, 85, 86, 86, 91, 93, 103, 104, 106, 108, 115, 122, 125, 127, 137, 138, 142, 152], "ζ = 1": [21, 30, 37, 37, 38, 38, 54, 54, 55, 60, 61, 64, 65, 70, 72, 79, 81, 86, 90, 90, 95, 103, 104, 106, 108, 114, 121, 127, 127, 136, 141, 142, 149]}, "(0, 0, ζ)": {"ζ = 0": [0, 0, 0, 37, 46, 49, 52, 56, 57, 58, 64, 67, 69, 72, 77, 78, 80, 83, 89, 92, 96, 104, 104, 105, 107, 117, 119, 123, 123, 129, 134, 135, 155], "ζ = 1/4*": [13, 14, 20, 37, 45, 48, 51, 54, 56, 64, 64, 67, 67, 71, 75, 79, 80, 83, 88, 89, 97, 103, 103, 105, 107, 117, 119, 123, 127, 129, 135, 135, 154], "ζ = 1/2": [19, 20, 30, 38, 45, 49, 50, 52, 54, 65, 66, 66, 70, 70, 74, 75, 78, 83, 86, 88, 98, 101, 102, 105, 108, 116, 119, 123, 129, 130, 135, 136, 153]}}, "density_of_states": {"bin_width_cm-1": 10, "percent_of_modes": [0, 1, 4, 8, 7, 10, 9, 11, 10, 5, 11, 5, 10, 5, 5, 1]}, "mean_frequency_cm-1": 83, "mean_frequency_by_element_cm-1": {"Rb": 70, "Pb": 55, "Th": 89, "Te": 91}, "debye_temperature_of_the_mean_frequency_K": 160, "widest_gap_cm-1": 0, "zero_point_energy_meV_per_atom": 15.5, "vibrational_free_energy_meV_per_atom": {"50 K": 13, "100 K": 4, "200 K": -31, "298 K": -78, "600 K": -267, "1000 K": -577}, "vibrational_entropy_J_per_K_mol_atoms": {"50 K": 11.5, "100 K": 24.8, "200 K": 40.9, "298 K": 50.6, "600 K": 67.9, "1000 K": 80.6}, "isochoric_heat_capacity_J_per_K_mol_atoms": {"50 K": 15.8, "100 K": 21.8, "200 K": 24.1, "298 K": 24.6, "600 K": 24.8, "1000 K": 24.9}, "isochoric_specific_heat_at_298_K_J_per_g_K": 0.168, "mean_on_site_force_constant_N_per_m": {"Rb": 27, "Pb": 45, "Th": 137, "Te": 70}, "rms_displacement_along_one_axis_at_298_K_Å": {"Rb": 0.162, "Pb": 0.146, "Th": 0.117, "Te": 0.129}, "rms_displacement_along_one_axis_at_0_K_Å": {"Rb": 0.056, "Pb": 0.043, "Th": 0.035, "Te": 0.043}, "rms_displacement_by_axis_at_298_K_Å": {"Rb": {"a": 0.169, "b": 0.176, "c": 0.142}, "Pb": {"a": 0.14, "b": 0.134, "c": 0.163}, "Th": {"a": 0.104, "b": 0.109, "c": 0.133}, "Te": {"a": 0.128, "b": 0.127, "c": 0.134}}}, "ground_state": {"method": "r²SCAN+rVV10", "program": "dft", "energy_above_hull_meV_per_atom": 5, "magnetic_order": "none"}, "notes_on_the_results": {"notes": ["The zone's boundary is listed only where a wave doubles the cell. The softest mode there has 49% of its kinetic energy on Te, 38% on Th and 13% on Pb, and moves the atoms mostly along b. Th moves furthest.", "The spectrum has no gap wider than 6 cm⁻¹."]}, "run_times": {"this_property": ["r²SCAN+rVV10 single point (11 atoms, 4×4×4 k-mesh): 18 s on 4 vCPUs (AMD EPYC).", "r²SCAN+rVV10 single point, 89 runs: from 8 s (11 atoms, 4×4×4 k-mesh) to 82 s (22 atoms, 32 k-points) on 16 vCPUs, summing to 45 min.", "r²SCAN DFPT permittivity and Born charges with their ground state (11 atoms, 40 k-points, further k-points of its own for the field's response): 60 s on 16 vCPUs (Intel Xeon).", "phonopy, phonon spectrum and thermal properties from given force constants (11 atoms): 3 s on 4 vCPUs (AMD EPYC).", "phonopy, phonon density of states from given force constants (11 atoms): 2 s on 4 vCPUs (AMD EPYC).", "phonopy, phonon dispersion from given force constants (11 atoms): 1 s on 4 vCPUs (AMD EPYC).", "Together these used 12 vCPU-hours."]}}